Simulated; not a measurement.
{"formula": "SiSe2", "space_group": "I-42d", "property": "point defect", "of": {"defect": "O on Se's site"}, "method": {"name": "HSE06 supercell at one k-point, with the atoms held where r²SCAN+rVV10 left them after a search in PBEsol, and corrected for its size", "program": "VASP 6.6.1, with our DFT code for the band gap and the permittivities, and pydefect 0.10.1 for the correction"}, "notes": ["Charges from +2 to −2 were calculated, in a supercell of 48 atoms whose images lie 11.6 Å apart. There, at one mean-value k-point, away from Γ, VASP relaxed 16 defect structures with PBEsol, and then, with r²SCAN+rVV10, the best at each charge that the defect held. A relaxation stops, often at its first step in the second functional, once it is predicted to gain under 4 meV more in the first or 8 meV in the second, and that gain is counted. One that runs out of steps may have up to 50 meV left. The size correction (after Kumagai and Oba) uses a static permittivity of 7.8 to 8.6 by axis.", "An electron that might trap itself beside it wasn't sought. Only the nearest neighbours are listed, so longer bonds may be left out.", "The remaining notes are on the crystal's structure and ground state.", "The gap in r²SCAN+rVV10 is typically 20 to 30% too narrow, by our tests."], "caution": "Some of these results are doubtful; see the notes after them.", "values": {"host_band_gap_eV": 3.27, "stable_charges": [0, -2], "transition_levels": [{"charges": "0/-2", "above_valence_band_eV": 3.19, "below_conduction_band_eV": 0.08}]}, "structure": {"cell": {"a": 5.784, "c": 9.17}, "sites": [["Si", "4a", 0, 0, 0], ["Se", "8d", 0.2334, 0.25, 0.125]], "relaxed_in": "r²SCAN+rVV10", "starting_structure": "a calculated one from the Alexandria database"}, "ground_state": {"method": "r²SCAN+rVV10", "program": "our DFT code", "energy_above_hull_meV_per_atom": 0, "magnetic_order": "none"}, "notes_on_the_results": {"notes": ["VASP then ran HSE06 on three of the defect's structures and on the perfect cell, with the atoms held. Those are the states that were stable in r²SCAN or might become so, and the hybrid hasn't tested any other charge. The valence-band top is the perfect cell's highest level, moved by r²SCAN's step from its k-point to the true top, and the gap of 3.3 eV is HSE06's by our DFT code.", "As the Fermi level rises through the gap, the defect's charge goes from 0 to −2. (0/−2) lies 3.19 eV above the valence-band top and 0.08 eV below the conduction-band bottom. It takes more than one electron at once (negative U), and there the charge −1 lies 0.20 eV higher. No positive state was found to be stable in the gap.", "Counting from the valence-band top, the study from r²SCAN+rVV10's energies, in the same gap, has (0/−2) at 3.06 eV.", "At a charge of 0, it has 2 Si at 1.66 Å, where Se had 2 Si at 2.29 Å, and lies 0.9 Å off the site. At a charge of −2, it has 2 Si at 1.65 to 1.68 Å, where Se had 2 Si at 2.29 Å, and lies 0.7 Å off the site.", "That near the conduction-band bottom, and at so high a charge, (0/−2) may not lie in the gap at all, given the error of the correction for the cell's size.", "HSE06 often makes so wide a gap too narrow, by a few tenths of an eV or, in the widest, by over 2 eV, so levels may lie further from one edge or both than is given, and one just inside the true gap may be missed.", "Another form of this crystal is 4 meV per atom lower, so this one may be unstable to a distortion that this supercell can't hold."], "on_the_method": {"known_error": "This sort of defect wasn't checked systematically, but donors' levels deeper than 0.1 eV were 0.3 eV from measured ones on average, and anion vacancies' 0.5 eV."}}, "run_times": {"this_property": ["Our DFT code, r²SCAN single point, 2 runs (6 atoms): 6 s (75 k-points) and 8 s (245 k-points) on 4 vCPUs (AMD EPYC).", "Our DFT code, r²SCAN single point with band energies, 3 runs (6 atoms, 75 k-points): from 7 s (bands at 17 k-points) to 12 s (bands at 60 k-points) on 4 vCPUs (AMD EPYC), summing to 27 s.", "Our DFT code, HSE06 single point with band energies (6 atoms, 75 k-points, bands at 4 k-points): 46 s on 16 vCPUs (Intel Xeon).", "Our DFT code, r²SCAN single point with band energies (6 atoms, 5×5×5 k-mesh, bands at 4 k-points): 12 s on 4 vCPUs (Intel Xeon).", "Our DFT code, r²SCAN DFPT Γ-point phonons, permittivity and Born charges with their ground state (6 atoms, 5×5×5 k-mesh, further k-points of its own for the field's response): 9 s on 16 vCPUs (AMD EPYC).", "pydefect, finite-size charge corrections, 18 runs: 2 to 3 s each on 4 vCPUs, summing to 42 s.", "Its runs, timed or not, include those on the perfect crystal, and the semilocal search for the defect's structures."]}}